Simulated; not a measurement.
{"formula": "AgInHfTe3", "space_group": "Cmcm", "property": "relaxed structure and formation energy", "method": {"name": "r²SCAN+rVV10", "program": "dft"}, "notes": ["A learned potential took the relaxation's first steps, and DFT finished it. No distortion of lower symmetry was looked for, except any that an order of spins or orbitals brings, so the crystal may be unstable against one.", "The values with spin–orbit coupling rest on a further run, with no atom moved. All the others leave it out.", "The hull is built from a list of measured and predicted phases of these elements, in the same method. Most of those were relaxed by a learned potential and then loosely by DFT, which in a few left the potential's cell as it was.", "In our tests the cohesive energies of 22 transition metals missed by 0.4 eV per atom on average, and a compound carries its elements' errors in proportion.", "A label such as Te1 counts that element's sites, in the structure's order.", "Our list of phases has no other structure of this formula, so none was compared.", "Its two gaps alone don't show whether spin–orbit coupling has inverted the bands.", "r²SCAN+rVV10 puts Cu's and Ag's filled d levels too high, so such a compound's gap is typically 0.6 to 1.1 eV too narrow, and can close."], "caution": "Some of these results are doubtful; see the notes after them.", "structure": {"cell": {"a": 4.139, "b": 14.832, "c": 11.01}, "sites": [["Ag", "4c", 0, 0.4539, 0.25], ["In", "4c", 0, 0.7539, 0.25], ["Hf", "4a", 0, 0, 0], ["Te", "4c", 0, 0.0776, 0.25], ["Te", "8f", 0, 0.3628, 0.036]], "relaxed_in": "r²SCAN+rVV10", "before_relaxation": {"source": "a calculated one from the Open Quantum Materials Database", "space_group": "Cmcm", "cell": {"a": 4.125, "b": 15.176, "c": 10.981}, "sites": [["Ag", "4c", 0, 0.4578, 0.25], ["In", "4c", 0, 0.7627, 0.25], ["Hf", "4a", 0, 0, 0], ["Te", "4c", 0, 0.0805, 0.25], ["Te", "8f", 0, 0.3637, 0.0357]]}}, "values": {"formation_energy_eV_per_atom": -0.525, "energy_above_hull_meV_per_atom": 111, "cohesive_energy_eV_per_atom": 3.86, "band_gap_eV": 0.16, "gap_is_direct": false, "least_direct_gap_eV": 0.23, "density_g_per_cm3": 7.7, "volume_Å3_per_atom": 28.17, "magnetic_order": "none", "formation_energy_with_spin_orbit_eV_per_atom": -0.517, "band_gap_with_spin_orbit_eV": 0.07, "least_direct_gap_with_spin_orbit_eV": 0.14, "dimensions_of_bonding": 3, "is_polar": false, "nearest_neighbours_Å": {"Ag–Te": 2.72, "Hf–Te": 2.93, "In–Te": 3.34}, "neighbours": {"Ag": "4 Te (2 at 2.72 and 2 at 2.77 Å), 4 Hf at 3.51 Å and 2 In at 3.62 Å [AgTe₄ tetrahedron, angles 97 to 120°]", "In": "8 Te (2 at 3.34, 4 at 3.53 and 2 at 3.59 Å) and 2 Ag at 3.62 Å", "Hf": "6 Te (4 at 2.93 and 2 at 2.98 Å) and 4 Ag at 3.51 Å [HfTe₆ octahedron, angles 82 to 98°]", "Te1": "2 Ag at 2.77 Å, 2 Hf at 2.98 Å and 2 In at 3.34 Å", "Te2": "1 Ag at 2.72 Å, 2 Hf at 2.93 Å and 3 In (2 at 3.53 and 1 at 3.59 Å)"}, "lowest_mixture_of_other_formulas": [{"formula": "HfTe2", "space_group": "P-3m1", "share_of_atoms": 0.5, "formation_energy_eV_per_atom": -0.981, "structure_is_from": "the Materials Project"}, {"formula": "InTe", "space_group": "R3m", "share_of_atoms": 0.333, "formation_energy_eV_per_atom": -0.439, "structure_is_by_analogy": true}, {"formula": "Ag", "share_of_atoms": 0.167}], "energy_above_that_mixture_meV_per_atom": 111}, "notes_on_the_results": {"notes": ["With a gap as narrow as this crystal's, r²SCAN+rVV10 can put the wrong valley lowest, as it does in Ge.", "Through its 4 Te, Ag shares edges with 3 In and 4 Hf, and corners with 2 Ag (Ag–Te–Ag 97°) and 4 In. Through its 8 Te, In shares faces with 2 In, edges with 3 Ag, 4 In and 6 Hf, and corners with 4 Ag and 4 Hf. Through its 6 Te, Hf shares edges with 4 Ag, 6 In and 2 Hf, and corners with 4 In and 2 Hf (Hf–Te–Hf 135°).", "The formation energy is relative to fcc Ag, fcc In, hcp Hf and trigonal Te.", "No moments survive from a start with parallel spins.", "The band gap is indirect, from Γ to a point near k = (0.38, 0.98, 0). The least direct gap lies at Γ. Here k is in the reciprocal axes of the conventional cell."], "on_the_method": {"known_error": "On compounds with a large volume per atom in our tests, it missed measured formation enthalpies by 0.06 eV per atom and volumes by 1.7% on average. Its competing phases and elements may have used any of our builds. Put on one zero, their energies agreed within 0.13 meV per atom in nine of ten, but about one magnetic run in fifty ended in another state."}}, "run_times": {"relaxation_and_ground_state": ["The learned potential PET-MAD, first guess at the structure, which DFT may not use (12 atoms): 12 s on 4 vCPUs (AMD EPYC).", "r²SCAN+rVV10 single point, 5 runs (12 atoms): from 14 s (48 k-points, light settings) to 38 s (160 k-points) on 4 vCPUs (Intel Xeon), summing to 2.1 min.", "r²SCAN+rVV10 relaxation, 2 runs (12 atoms): 7 s (120 k-points, 2 steps) and 15 s (81 k-points, 8 steps) on 16 vCPUs (AMD EPYC).", "r²SCAN+rVV10 single point with band energies, 2 runs (12 atoms, 80 k-points): 9 s (bands at 27 k-points) and 18 s (bands at 100 k-points) on 16 vCPUs.", "r²SCAN+rVV10+SOC single point with band energies, 2 runs (12 atoms, 48 k-points): 11 s (with a search for the band edges over many further k-points) and 19 s (bands at 9 k-points) on 16 vCPUs.", "Together these used 30 vCPU-minutes."]}}